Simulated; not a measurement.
{"formula": "Y2RhAu", "space_group": "P4/mmm", "property": "Mössbauer parameters", "of": {"nucleus": "197Au"}, "method": {"name": "r²SCAN", "program": "dft", "known_error": "Those of linear gold(I) were 11 to 38% too small, and those of square-planar gold(III) up to 1.9 mm/s off, most of all where the measured one is near zero."}, "notes": ["Spin–orbit coupling is left out, which can move the gradients at and beside Au. In our tests it moved some heavy elements' by next to nothing, and Bi's in Bi₂Se₃ by over half.", "The line was fitted to shifts from −1.47 to +2.45 mm/s, so one outside that range may be further off."], "caution": "Some of these results are doubtful; see the notes after them.", "values": {"sites": {"Au": {"isomer_shift_mm_per_s": null, "quadrupole_splitting_mm_per_s": 0.02}}}, "structure": {"cell": {"a": 4.95, "c": 3.512}, "sites": [["Y", "2e", 0, 0.5, 0.5], ["Rh", "1a", 0, 0, 0], ["Au", "1c", 0.5, 0.5, 0]], "relaxed_in": "r²SCAN", "starting_structure": "a calculated one from the Alexandria database"}, "ground_state": {"method": "r²SCAN", "program": "dft", "energy_above_hull_meV_per_atom": 55, "magnetic_order": "none"}, "notes_on_the_results": {"notes": ["The parameters are for atoms at rest. Velocities are for the γ ray of 77.3 keV. The splitting has the sign of eQVzz, for the ground level's tabulated quadrupole moment Q of +547 mb (Stone, IAEA, INDC(NDS)-0833, 2021).", "At Au the isomer shift comes out as +6.61 mm/s.", "At Au, a coarser mesh of k-points changes the quadrupole splitting by 0.01 mm/s.", "So its gradient, in 10²¹ V/m², isn't given as a value: Vzz = +0.197 along c and η = 0.", "By Löwdin's projections in the DFT code, Au's d orbitals hold 9.58 electrons, and dxy + dx²−y² − (dxz + dyz)/2 − dz² is 0.00, with z along the axis of Vzz. These counts move charge from anions to cations, so they compare only between sites with like neighbours, and to about 0.03 electron. A positive imbalance makes Vzz more positive, but uneven p orbitals, which aren't counted, often outweigh it.", "The isomer shift is against a source in Pt, from the density at the nucleus by a straight line that is fitted to the measured shifts of 12 sites. It misses those by nearly a fifth of their range, so the shift isn't given as a value."]}, "run_times": {"this_property": ["r²SCAN single point with electric field gradients (4 atoms, 11,264 k-points): 1.9 min on 4 vCPUs (Intel Xeon).", "r²SCAN single point with electric field gradients on a coarser k-mesh as a check (4 atoms, 4,608 k-points): 20 s on 4 vCPUs (Intel Xeon).", "r²SCAN single point (4 atoms, 2,400 k-points): 15 s on 4 vCPUs (AMD EPYC).", "Together these used 9.9 vCPU-minutes."]}}